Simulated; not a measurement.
{"formula": "Ca2Mg3Ag4", "space_group": "Cmce", "property": "orbital make-up of the electronic states", "method": {"name": "r²SCAN, with Löwdin's projections of the states", "program": "our DFT code", "known_error": "In our tests on 61 crystals, our DFT code and VASP agreed within 0.05 eV on a centre and 1 point on a share nine times in ten, but another choice of orbitals often changes a share by 10 to 60% of itself, and typically moves a centre by 0.1 eV, or by 0.3 for an early metal's d and 0.7 for a metal's p."}, "notes": ["Our DFT code projects the states on free atoms' orbitals, made orthogonal by Löwdin's method, and our own script averages over energy, so counts and shares are approximate.", "A shell's centre is the mean energy of the middle 80% of its filled states, over all its element's atoms, and its marks are the means around their 10% and 90% points. Its count includes its share of the bonds, so a formally empty shell has one too.", "Energies are from the Fermi level, and states are counted down to −12 eV. A shell may have gaps between its marks, so its centre is a mean and needn't be a level. Weight in a distant band can pull a mark far out, and the centre too.", "Densities of states are of both spins, and are converged to about 5%, except beside narrow peaks and in dips. Those at the Fermi level are averaged over about 0.1 eV, so beside a steep edge they take in its tail.", "The empty d shell of Ca is projected on for the shares, and not for the counts.", "The d shell of Ca is wide enough to take in part of the neighbours' states, so its weight at the Fermi level can be too high."], "caution": "Some of these results are doubtful; see the notes after them.", "structure": {"cell": {"a": 6.131, "b": 16.994, "c": 7.753}, "sites": [["Ca", "8f", 0, 0.1008, 0.4041], ["Mg", "4a", 0, 0, 0], ["Mg", "8e", 0.25, 0.2642, 0.25], ["Ag", "8e", 0.25, 0.4303, 0.25], ["Ag", "8f", 0, 0.1674, 0.0163]], "relaxed_in": "r²SCAN", "starting_structure": "a calculated one from the Alexandria database"}, "values": {"filled_shells": {"Ag 4d": {"electrons_per_atom": 9.9, "centre_eV": -5.18, "lower_mark_eV": -5.7, "upper_mark_eV": -4.6}}, "states_at_the_fermi_level_per_eV_per_atom": 0.47, "mean_states_per_eV_per_atom_in_ranges_from_the_fermi_level": {"−1.5 to 0 eV": 0.37, "−0.3 to 0 eV": 0.43, "0 to 0.3 eV": 0.46, "0 to 1.5 eV": 0.48}, "shares_at_the_fermi_level_percent": {"Ca 3d": 28, "Ag 4d": 3, "the rest": 69}, "states_at_the_fermi_level_per_eV_per_atom_of_its_element": {"Ca 3d": 0.6, "Ag 4d": 0.033}}, "ground_state": {"method": "r²SCAN", "program": "our DFT code", "energy_above_hull_meV_per_atom": 38, "magnetic_order": "none"}, "notes_on_the_results": {"notes": ["Within 1.5 eV of the Fermi level the density of states, per eV and atom and averaged over about 0.1 eV, is highest (0.54) at +0.70 eV. Within 1.5 eV of the Fermi level it is lowest (0.29) at −1.45 eV.", "The rest of the states lies in shells that aren't named, such as most elements' outer s, or in no orbital, as between the atoms. At the Fermi level it is so large that the named shells are a poor description. Most metals' empty p shells aren't projected on, so their neighbours' counts and shares take in part of that weight."]}, "run_times": {"this_property": ["Our DFT code, r²SCAN single point with density of states, 2 runs (18 atoms, 180 k-points, 1,296-point k-mesh for the density of states): 47 to 96 s each on 16 vCPUs.", "Of these, the runs added for the analysis of the shells (methods run: r²SCAN) used 13 vCPU-minutes.", "Of these, the runs added for the analysis of the Fermi level (methods run: r²SCAN) used 26 vCPU-minutes.", "A calculation may also rest on runs that weren't added for it."]}}